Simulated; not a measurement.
{"formula": "Mg2SnBi", "space_group": "P1", "property": "Bader charges", "method": {"name": "r²SCAN+rVV10, with Bader's analysis of the density", "program": "our DFT code", "known_error": "In our tests on over 100 crystals, our DFT code's and VASP's mean charges of an element differed by 0.01 e in the median, and by about 0.3 e at most, in perchlorates, where our DFT code's match a calculation with all the electrons."}, "notes": ["Sites are numbered by element in the order of the structure's list, and are given only where an element's atoms differ by 0.05 e or more.", "A Bader charge is not an oxidation state: in a salt it's usually smaller, and in an alloy it also counts how the atoms share the space.", "Our own script averages the atoms' charges, and gives any maximum of the density on a bond between two like atoms of a non-metal or metalloid to those atoms.", "Electrons between the atoms, as in an electride, count as an atom's unless the density has a maximum there.", "The values leave out spin–orbit coupling."], "structure": {"cell": {"a": 4.613, "b": 5.481, "c": 9.361, "alpha": 83.04, "beta": 77.5, "gamma": 82.68}, "sites": [["Mg", "1a", 0, 0, 0], ["Mg", "1a", 0.1602, 0.4349, 0.1949], ["Mg", "1a", 0.351, 0.4854, 0.7923], ["Mg", "1a", 0.7058, 0.7362, 0.4553], ["Sn", "1a", 0.3484, 0.0064, 0.6932], ["Sn", "1a", 0.8993, 0.2218, 0.5286], ["Bi", "1a", 0.2682, 0.9136, 0.272], ["Bi", "1a", 0.7478, 0.5288, 0.9941]], "relaxed_in": "r²SCAN+rVV10", "starting_structure": "a calculated one from the Alexandria database"}, "values": {"mean_charges_e": {"Mg": 1.51, "Sn": -1.11, "Bi": -1.9}, "charges_of_unlike_sites_e": {"Sn1": -1.41, "Sn2": -0.8, "Bi1": -1.69, "Bi2": -2.12}, "mean_basin_volumes_Å3": {"Mg": 8.6, "Sn": 43.9, "Bi": 53.0}}, "ground_state": {"method": "r²SCAN+rVV10", "program": "our DFT code", "energy_above_hull_meV_per_atom": 93, "magnetic_order": "none"}, "run_times": {"this_property": ["Our DFT code, r²SCAN+rVV10 single point with Bader charges (8 atoms, 432 k-points): 28 s on 16 vCPUs (AMD EPYC)."]}}